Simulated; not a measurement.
{"material": "amorphous Hf₆₆Al₂₂Zr₁₂ oxide", "family": "amorphous high-κ oxides", "design": {"base": "Hf", "second": "Zr", "second_percent": 12, "third": "Al", "third_percent": 22, "fourth": null, "fourth_percent": 0, "nitrogen": 0}, "nominal_atomic_percent": {"Al": 7.61, "Hf": 22.84, "O": 65.4, "Zr": 4.15}, "method": "The learned potential PET-MAD-S 1.6 cooled 6 melts of about 101 atoms (starting temperature 4000 to 4500 K) at 87 to 99 K/ps, with its pressure corrected to DFT's, to 45% of their starting temperature, and then to 300 K in a few ps. r²SCAN+rVV10 then relaxed each glass's atoms and volume at 0 K. Springs kept the hot anions from pairing. So fast a quench leaves more disorder than a real glass has, and the composition may really crystallise or unmix. VASP then calculated the cells in r²SCAN+rVV10 at one k-point, without spin. A cell counts as relaxed if no force is over 0.15 eV/Å. A learned potential proposes how the ions follow a strain or a field, and directions in which it slides are pinned. That can leave one cell's modulus a fifth too high. The moduli are Voigt's averages, an upper bound. Neighbours are counted within 1.32 times the cation's usual distance to its three nearest anions, and their means are over the cations. The mean bond length averages each kind of bond's median. The formation energy is from the elements' crystals and molecules, whose runs had their own cutoff and k-meshes, with no correction. The electrons' responses are plain r²SCAN's. The spectrum is of independent electrons on a finer mesh, with the empty bands raised by HSE06's shift. Tauc's line is fitted where α is 30,000 to 200,000 per cm, and no gap is given where it ends well below the cells' lowest transitions. The index is at 633 nm, from ε∞ in a finite field, with that spectrum's dispersion.", "check_against_measurements": {"summary": "Against measurements on dense films and bulk glasses of oxides and oxynitrides, this method's mean error, and its root-mean-square error in a change, were: density 1% low and 5% (45 cases); Young's modulus 18% low and 21% (29 cases); index 1% high and 3% (34 cases); dielectric constant κ 3% low and 37% (76 cases); Tauc gap 13% low and 23% (31 cases, and 1 with no value). Over amorphous materials of all sorts, they were 1% high and 2% for 50 bond lengths, and 1% high and 13% for 53 coordination numbers. No formation energy or thermal conductivity was compared.", "properties": {"density": {"bar": "met", "least_change_taken_as_resolved": "12%"}, "Young's modulus": {"bar": "missed, with an error in a change of 21% (23% among films), against a bar of 11% and 64% for predicting no change", "least_change_taken_as_resolved": "26%"}, "refractive index": {"bar": "missed, with an error in a change of 4.1% among films, against a bar of 3.5% and 19% for predicting no change", "least_change_taken_as_resolved": "7%"}, "dielectric constant κ": {"bar": "missed, with an error in a change of 37% (45% among films), against a bar of 15% and 90% for predicting no change", "least_change_taken_as_resolved": "57%"}, "Tauc gap": {"bar": "missed, with an error in a change of 23%, against a bar of 9% and 39% for predicting no change", "least_change_taken_as_resolved": "26%"}, "mean bond length": {"bar": "missed, with an error in a change of 2.7% among films, against a bar of 2% and 22% for predicting no change", "least_change_taken_as_resolved": "4%"}, "mean coordination number": {"bar": "missed, with an error in a change of 13% (15% among films), against a bar of 10% and 69% for predicting no change", "least_change_taken_as_resolved": "17%"}}}, "density_g_per_cm3": {"mean": 7.817, "standard_error": 0.058, "cells": 6}, "youngs_modulus_gpa": {"mean": 142.616, "standard_error": 6.874, "cells": 6}, "refractive_index": {"mean": 2.026, "standard_error": 0.007, "cells": 4}, "static_dielectric_constant": {"mean": 16.343, "standard_error": 0.585, "cells": 4}, "tauc_gap_ev": {"mean": 5.437, "standard_error": 0.024, "cells": 4}, "mean_coordination": {"mean": 5.952, "standard_error": 0.051, "cells": 6}, "mean_bond_length_angstrom": {"mean": 2.052, "standard_error": 0.006, "cells": 6}, "formation_energy_ev_per_atom": {"mean": -3.608, "standard_error": 0.009, "cells": 6}, "reuss_lower_bound_on_youngs_modulus_gpa": 112.571, "neighbours": {"Al": {"O": {"number": 4.652, "median_distance_angstrom": 1.809}}, "Hf": {"O": {"number": 6.333, "median_distance_angstrom": 2.099}}, "O": {"Al": {"number": 0.542, "median_distance_angstrom": 1.809}, "Hf": {"number": 2.213, "median_distance_angstrom": 2.099}, "Zr": {"number": 0.395, "median_distance_angstrom": 2.121}}, "Zr": {"O": {"number": 6.24, "median_distance_angstrom": 2.121}}}, "spectrum": {"note": "Near and below the gap it includes the defect states that so fast a quench leaves.", "photon_energy_ev": [4.4, 4.9, 5.4, 5.9, 6.4, 6.9, 7.4, 7.9, 8.4], "epsilon_2": [0.0, 0.0, 0.009, 0.273, 0.971, 2.152, 3.525, 4.428, 4.878]}, "notes_on_the_results": {"remarks": ["HSE06's highest filled and lowest empty levels at Γ, which may be a defect's, lie 5.44, 5.33, 5.48, 5.36 eV apart in the cells. It puts the six levels on each side of the gap 1.14 eV further apart, on average, than r²SCAN does.", "Tauc's line is fitted to the cells' mean r²SCAN spectrum of independent electrons, raised by that much, where α is 30,000 to 200,000 cm⁻¹. α first reaches 10,000 cm⁻¹ at 5.65 eV and 100,000 cm⁻¹ at 6.35 eV.", "The cells' own indices are 2.013, 2.016, 2.043, 2.032, and those cells' mean density is 7.831 g/cm³."]}, "run_times": ["melt and quench on the learned potential PET-MAD-S 1.6 (with VASP's single points, to correct its pressure), 6 runs (99 to 101 atoms): 5,763 to 11,593 s each on 4 vCPUs (AMD EPYC, Intel Xeon).", "r²SCAN+rVV10 relaxation in VASP, 6 runs (99 to 101 atoms): 258 to 890 s each on 16 vCPUs (AMD EPYC, Intel Xeon).", "r²SCAN response to a field in VASP, 4 runs (99 to 101 atoms): 1,729 to 2,368 s each on 16 vCPUs (AMD EPYC).", "r²SCAN+rVV10 force constants in VASP, 4 runs (99 to 101 atoms): 467 to 917 s each on 16 vCPUs (AMD EPYC, Intel Xeon).", "r²SCAN+rVV10 elastic constants in VASP, 6 runs (99 to 101 atoms): 798 to 2,097 s each on 16 vCPUs (AMD EPYC, Intel Xeon).", "HSE06 levels in VASP, 4 runs (99 to 101 atoms): 241 to 358 s each on 16 vCPUs (AMD EPYC).", "r²SCAN optical spectrum in VASP, 4 runs (99 to 101 atoms): 545 to 982 s each on 16 vCPUs (AMD EPYC, Intel Xeon)."]}